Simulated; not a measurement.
{"formula": "Mg2PdF8", "space_group": "C2/m", "property": "spin–orbit splittings at the band edges", "method": {"name": "r²SCAN with spin–orbit coupling", "program": "dft", "known_error": "In our tests on 11 semiconductors with no atom heavier than tellurium, r²SCAN's split-off energies were typically 5% under the measured ones (in Carrier and Wei, arXiv:cond-mat/0403409), while its gaps are usually too narrow, and its spin splittings have had only one test against measurement (Sakano et al., arXiv:1205.3005)."}, "notes": ["The bands, and so the gap, were made self-consistent with spin–orbit coupling, with no atom moved.", "The crystal has an inversion, which with time reversal keeps every level twofold, so no band's spins are split.", "Coordinates of k are in the reciprocal axes of the conventional cell.", "The remaining notes are on the crystal's structure and ground state.", "In our tests on compounds of Rh, Ir, Pd, Pt or Au with oxygen or a halogen, the gap in r²SCAN was typically 30 to 50% narrower than HSE06's, which may itself be too wide."], "values": {"r²SCAN_gap_without_the_coupling_eV": 2.39, "r²SCAN_gap_with_the_coupling_eV": 2.38, "valence_top_at": "near k = (0.08, 0.58, −0.5)", "conduction_bottom_at": "zone-boundary point k = (1, 0, −0.5)", "valence_spin_splitting_meV": 0, "valence_spin_splitting_coefficient_α_eV_Å": 0, "conduction_spin_splitting_meV": 0, "conduction_spin_splitting_coefficient_α_eV_Å": 0}, "structure": {"cell": {"a": 9.241, "b": 6.746, "c": 4.086, "beta": 91.62}, "sites": [["Mg", "4i", 0.3802, 0, 0.2372], ["Pd", "2a", 0, 0, 0], ["F", "4i", 0.1707, 0, 0.2739], ["F", "4i", 0.4044, 0, 0.7397], ["F", "8j", 0.1004, 0.2038, 0.7707]], "relaxed_in": "r²SCAN", "starting_structure": "a calculated one from the Alexandria database"}, "ground_state": {"method": "r²SCAN", "program": "dft", "energy_above_hull_meV_per_atom": 70, "magnetic_order": "none"}, "notes_on_the_results": {"notes": ["Without the coupling, neither edge is a threefold level that lies clear of the other bands, so no split-off energy is given."]}, "run_times": {"this_property": ["r²SCAN+SOC single point with band energies (11 atoms, 80 k-points, with a search for the band edges over many further k-points): 9 s on 16 vCPUs (AMD EPYC)."]}}